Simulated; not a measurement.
{"formula": "Fr2RbMoF6", "space_group": "Fm-3m", "property": "refractive index and optical absorption", "method": {"name": "r²SCAN+U by independent particles, moved to HSE06's gap, without excitons, local fields, phonons or spin–orbit coupling", "program": "dft", "known_error": "We have no test on magnets, and in our tests on 54 other crystals with direct gaps over 1.2 eV, it missed the refractive index measured below the gap by 3% on average."}, "notes": ["In a magnet one shift for all transitions is crude, and those within an ion's own shell, which colour many such crystals, are missing.", "Spin–orbit coupling, which is left out, may change the gap and this spectrum.", "The onsets share the error of HSE06's gap. In our one test on a magnet of a 4d or 5d metal HSE06's gap was about 2 eV wider than the measured one, and in 44 magnetic insulators of 3d metals it missed by 0.7 eV on average.", "The remaining notes are on the crystal's structure and ground state.", "Nearly all the compounds of Fr from which the hull is built are copies of like elements' compounds, so a missing competing phase is likelier than usual.", "The gap in r²SCAN+U may be too narrow, but a U on Mo or W can also open a gap in a crystal that is really a metal.", "r²SCAN+U can choose the wrong magnetic order, or give one to a crystal that really has none."], "caution": "The crystal's structure or ground state is in some doubt; see the notes after the results.", "structure": {"cell": {"a": 9.487}, "sites": [["Fr", "8c", 0.25, 0.25, 0.25], ["Rb", "4a", 0, 0, 0], ["Mo", "4b", 0.5, 0.5, 0.5], ["F", "24e", 0.2821, 0, 0]], "relaxed_in": "r²SCAN+U (U = 2.7 eV on Mo)", "starting_structure": "a guess, made by putting other elements into another crystal's structure, with its cell estimated from like compounds, by learned potentials and a fit to DFT's volumes"}, "values": {"refractive_index_at_long_wavelengths": 1.59, "electronic_permittivity": 2.53, "refractive_index_at_589_nm": 1.61, "abbe_number": 63, "onset_of_direct_absorption_at_1_per_μm_eV": 6.85, "onset_above_band_gap_eV": 3.17, "onset_of_direct_absorption_at_10_per_μm_eV": 8.16, "direct_absorption_at_589_nm_per_μm": 0, "efficiency_of_an_ideal_solar_cell_0.5_μm_thick_by_direct_absorption_percent": 0.0}, "ground_state": {"method": "r²SCAN+U", "program": "dft", "energy_above_hull_meV_per_atom": 0, "magnetic_order": "ferromagnetic", "kind_of_order_is_decided_in_this_method": false}, "notes_on_the_results": {"notes": ["Every transition is moved down by 0.12 eV, which makes the least direct gap 3.76 eV, as in HSE06. The band gap in HSE06 is 3.68 eV, and without phonons nothing is absorbed between the two.", "The transition across r²SCAN+U's least direct gap, at Γ, is forbidden or nearly so: its Kane energy 2|p|²/m is under 0.01 eV. No transition at that point up to 3.0 eV higher has a mean Kane energy of 1 eV.", "Direct absorption that is under 1 per μm, but can still matter in a thick piece, begins at the least direct gap of 3.76 eV.", "Up to 11 eV, the mean ε₂, smoothed by 0.1 eV, has peaks of 2.8 at 8.6 eV and 2.8 at 10.0 eV.", "The remaining notes are on the crystal's structure and ground state.", "The magnetic order is undecided, since the lowest states are too close to rank with confidence.", "The gap depends on the order: in r²SCAN+U and on the same k-points, another state, with opposed spins and no net moment, has a gap that is 0.07 eV wider."]}, "run_times": {"this_property": ["HSE06 single point with band energies (10 atoms, 3×3×3 k-mesh, bands at 3 k-points, spin-polarised): 28 s on 16 vCPUs (Intel Xeon).", "PBEsol+U single point (10 atoms, 16 k-points, spin-polarised): 4 s on 4 vCPUs (AMD EPYC).", "HSE06 single point (10 atoms, 3×3×3 k-mesh, spin-polarised): 8 s on 16 vCPUs (AMD EPYC).", "r²SCAN+U single point with independent-particle optics, 2 runs (10 atoms, 6×6×6 k-mesh, spin-polarised): 22 s (1 k-point for the optics, 27 empty bands) and 2.9 min (46 empty bands, k·p interpolation between the k-points) on 4 vCPUs (AMD EPYC).", "Together these used 23 vCPU-minutes."]}}